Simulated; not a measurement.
{"material": "amorphous SiO₂/largely crystalline HfO₂ with an oxide layer of 50% Pr and 50% W", "family": "dipole layers between amorphous silica and largely crystalline hafnia", "design": {"dopant": "Pr", "codopant": "W", "share": 50}, "added_cations_1e14_per_cm2": {"Pr": 3.63, "W": 3.63}, "method": "Learned potentials made this structure. NEP89 quenched the two films, and PET-MAD relaxed them, and then, with every mass set to 25 u, melted the middle of the stack at 5000 K, held it at 3200 K for 4.5 ps, cooled it to 1400 K in 9 ps and then to 100 K, and relaxed it. r²SCAN in our DFT code at 500 eV (PAW, Γ point, dipole correction) then relaxed it for up to 12 steps, towards 0.12 eV/Å. Atoms tagged 0 stayed where the potentials put them, and those tagged 2 moved as one body. The undoped stacks' and crystalline oxides' values were calculated beforehand in our DFT code, with the same PAW files. A threshold shift is the vacuum step of a blank, which is the same stack with a layer of HfO₂, less this stack's. The learned potential is poor for open 4f shells, so it melted La in place of Pr, and only the DFT relaxation tells the two apart. There Pr is trivalent, with its 4f electrons held in the core, so their levels are left out of the gap.", "check_against_measurements": "This method missed its check: for six elements, differences between mean shifts were 0.32 V off, where 0.25 was allowed and predicting no change gives 0.44. That supports a large change's direction, and not its size. The other quantities are unchecked. No measured shift was compared for Pr. No measured shift was compared for W.", "limits": "There is no silicon channel, gate metal or fixed charge, and the layer was put at the interface by hand. The potentials have no explicit long-range electrostatics. PET-MAD's energies favour large dipoles more than r²SCAN's do, so it probably exaggerates differences between layers. The slab's free faces can set its gap. The melt's height is fixed by an assumed volume for each oxide, which the added thickness mostly repeats.", "note": "This is one small glass. Its step scatters from glass to glass by 0.6 to 1.2 V, depending on the layer, so only the mean of many is a prediction. A state's shares are as our DFT code divides it among the atoms, and another division would give other shares.", "caution": "Some of these results are doubtful; see the notes after them.", "zero_of_the_shifts": "The blank only adds HfO₂ to HfO₂, which should shift nothing, yet its vacuum step lies 0.26 ± 0.05 V from that of the stack with no layer, for an unknown cause. So the zero of these shifts is unsure by about that much, and those from the blank were mostly more negative than the measured ones.", "threshold_shift_of_all_cells_V": {"mean": -0.408, "standard_error": 0.081, "cells": 127, "mean_from_the_stack_with_no_layer": -0.145}, "r2SCAN": {"vacuum_step_hafnia_less_silica_eV": -1.769, "slab_gap_eV": 3.262, "highest_filled_state_shares": {"O": 0.95, "Si": 0.04, "Hf": 0.0, "Pr": 0.01, "W": 0.0}, "lowest_empty_state_shares": {"O": 0.39, "Si": 0.0, "Hf": 0.05, "Pr": 0.03, "W": 0.54}, "threshold_shift_V": 0.679, "largest_force_left_eV_per_angstrom": 0.091, "dopants": {"Pr": {"effective_coordination_number": 5.87, "oxygen_bond_angstrom": 2.421, "share_of_its_oxygens_on_Si": 0.18, "share_of_its_oxygens_on_Hf": 0.64}, "W": {"effective_coordination_number": 4.48, "oxygen_bond_angstrom": 1.838, "share_of_its_oxygens_on_Si": 0.11, "share_of_its_oxygens_on_Hf": 0.53}}, "Si_O_Si_bridges": 45, "oxygens_on_one_Si": 6, "O_O_bonds": 0}, "structure_from_the_learned_potentials": {"cell_angstrom": [10.5, 10.5, 30.0], "elements": "O O O Si O O Si Si O O O O O O Si O O Si Si O O O Si O O Si Si Si Si O O O Si Si O O O O O O O O O Si O Si O O O O O O Si Si Si O Si O Si O Si O O Si O Si Si O O O O O O O Hf Hf O O O Hf O O O Hf O Hf Hf O O O O Hf O Hf O O Hf O Hf O Hf O O Hf O Hf O O O O O O Hf O O O O Hf Hf Hf O O O O O Hf O Hf O O O Hf Hf Hf O O Hf O Hf O O O O O Pr O O O W O O O O O Pr O Pr Pr O O W O O O W O O O O W", "tags": "01010100010011000111100111110000001010000111001100110011100000001111001121211112211112222111111121111222212212222111221122211112121121122122112111111111111111111111111111", "positions_angstrom": [[1.491, 1.993, 8.733], [1.906, 4.068, 10.213], [9.067, 2.102, 5.227], [6.203, 7.641, 10.929], [9.126, 8.83, 7.385], [2.601, 5.67, 12.121], [10.117, 4.784, 8.109], [3.852, 3.66, 6.396], [1.049, 8.034, 7.452], [5.405, 8.482, 9.775], [8.272, 7.332, 5.384], [5.706, 0.946, 7.954], [7.427, 2.168, 9.657], [0.464, 10.05, 9.058], [5.2, 6.271, 7.011], [8.322, 10.027, 5.19], [3.523, 3.583, 7.956], [0.792, 0.934, 9.821], [1.852, 4.272, 11.849], [0.437, 4.22, 12.644], [7.453, 6.76, 10.324], [2.605, 4.09, 5.484], [10.39, 8.672, 8.387], [2.671, 2.99, 12.455], [9.519, 6.399, 11.863], [8.436, 2.028, 10.929], [7.928, 9.839, 11.299], [9.511, 3.594, 13.162], [1.323, 4.971, 5.858], [8.034, 4.657, 5.581], [4.728, 7.453, 6.005], [4.507, 6.543, 8.458], [7.152, 0.854, 8.705], [3.943, 8.838, 6.301], [2.966, 7.65, 10.292], [4.949, 4.838, 6.306], [9.7, 5.043, 9.658], [9.481, 3.463, 7.405], [6.614, 1.457, 5.508], [8.233, 0.871, 7.486], [0.058, 4.29, 5.119], [7.57, 10.104, 9.688], [3.774, 2.244, 10.175], [4.037, 7.94, 9.108], [1.112, 4.947, 7.486], [1.286, 8.006, 5.839], [9.917, 1.561, 10.417], [1.874, 0.782, 11.112], [4.82, 10.1, 5.874], [6.773, 6.34, 7.272], [8.589, 3.332, 11.84], [9.92, 7.665, 9.557], [9.26, 3.594, 5.788], [5.319, 1.043, 6.364], [2.686, 3.023, 9.207], [5.008, 6.848, 11.744], [3.184, 1.707, 11.59], [9.29, 6.03, 7.47], [9.034, 8.709, 5.76], [0.013, 8.662, 5.111], [8.076, 6.075, 6.388], [2.578, 8.879, 5.45], [1.52, 6.485, 5.362], [8.101, 0.973, 5.863], [6.784, 8.822, 11.898], [3.359, 7.075, 11.798], [9.112, 6.473, 10.33], [2.809, 8.101, 12.913], [3.565, 8.89, 7.88], [4.25, 2.17, 5.968], [4.168, 0.929, 12.636], [7.74, 0.874, 11.908], [6.911, 5.429, 24.183], [0.533, 1.817, 18.872], [4.199, 5.666, 24.283], [4.69, 9.219, 20.632], [5.46, 2.309, 18.677], [2.697, 0.737, 20.86], [4.992, 5.068, 15.189], [4.316, 1.764, 24.322], [8.223, 0.315, 24.325], [5.355, 9.718, 14.806], [7.982, 2.402, 19.114], [6.307, 7.185, 18.558], [2.844, 2.405, 18.543], [6.98, 7.357, 23.496], [1.417, 3.622, 22.713], [5.277, 7.379, 24.716], [10.497, 3.546, 24.302], [5.224, 3.727, 20.795], [0.226, 7.196, 15.977], [6.903, 8.306, 15.647], [0.16, 10.29, 20.825], [5.737, 1.248, 14.135], [8.324, 1.325, 21.943], [9.859, 2.147, 13.89], [9.573, 9.137, 24.118], [2.355, 6.429, 21.319], [3.777, 5.468, 20.457], [8.627, 4.509, 14.164], [9.595, 1.726, 20.313], [8.04, 8.115, 24.889], [8.326, 6.239, 22.352], [9.189, 5.166, 23.876], [5.706, 2.013, 22.889], [3.948, 2.113, 20.233], [2.73, 2.173, 23.24], [4.909, 5.453, 22.468], [8.68, 0.149, 19.376], [2.345, 5.079, 23.72], [2.994, 0.055, 24.482], [8.498, 9.07, 22.407], [6.401, 3.935, 22.734], [10.334, 3.763, 20.053], [3.341, 9.267, 22.158], [7.706, 5.834, 19.384], [10.272, 6.826, 24.362], [4.188, 8.993, 23.952], [4.628, 10.065, 16.767], [6.804, 0.635, 18.967], [4.646, 3.714, 24.797], [5.507, 0.074, 24.442], [8.034, 3.353, 23.781], [5.712, 0.535, 20.827], [10.16, 7.309, 20.693], [9.324, 5.53, 20.582], [7.744, 4.028, 21.204], [9.4, 1.858, 23.659], [4.189, 10.096, 18.836], [0.221, 0.409, 24.27], [6.814, 8.839, 19.766], [6.734, 3.947, 19.409], [6.843, 0.173, 22.816], [9.191, 9.005, 20.441], [9.93, 0.734, 16.397], [2.892, 7.407, 24.178], [1.702, 0.277, 22.749], [4.645, 1.575, 15.728], [1.309, 6.884, 22.971], [5.814, 8.828, 22.549], [0.32, 1.96, 22.136], [0.051, 5.14, 22.305], [0.851, 8.853, 23.085], [6.601, 10.41, 17.197], [4.282, 3.729, 16.956], [7.598, 1.071, 14.772], [10.053, 8.712, 18.407], [8.516, 9.236, 14.842], [1.252, 3.638, 18.665], [2.661, 10.07, 16.376], [2.65, 4.895, 18.769], [5.314, 5.253, 18.571], [4.69, 7.306, 20.048], [2.644, 3.608, 20.988], [2.611, 9.987, 14.038], [9.322, 9.273, 11.775], [9.902, 7.786, 13.47], [1.647, 10.326, 18.59], [6.975, 4.103, 16.542], [1.996, 7.73, 18.094], [6.75, 4.706, 14.899], [7.741, 7.52, 17.222], [0.016, 5.635, 18.548], [7.076, 6.585, 14.636], [0.361, 7.243, 17.729], [1.022, 3.696, 16.975], [0.303, 10.078, 14.023], [5.234, 8.091, 16.981], [6.252, 3.233, 13.884], [9.38, 0.531, 14.794]]}, "structure_after_r2SCAN": {"cell_angstrom": [10.5, 10.5, 30.0], "elements": "O O O Si O O Si Si O O O O O O Si O O Si Si O O O Si O O Si Si Si Si O O O Si Si O O O O O O O O O Si O Si O O O O O O Si Si Si O Si O Si O Si O O Si O Si Si O O O O O O O Hf Hf O O O Hf O O O Hf O Hf Hf O O O O Hf O Hf O O Hf O Hf O Hf O O Hf O Hf O O O O O O Hf O O O O Hf Hf Hf O O O O O Hf O Hf O O O Hf Hf Hf O O Hf O Hf O O O O O Pr O O O W O O O O O Pr O Pr Pr O O W O O O W O O O O W", "tags": "01010100010011000111100111110000001010000111001100110011100000001111001121211112211112222111111121111222212212222111221122211112121121122122112111111111111111111111111111", "positions_angstrom": [[1.491, 1.993, 8.733], [1.965, 4.095, 10.158], [9.067, 2.102, 5.227], [6.273, 7.694, 10.93], [9.126, 8.83, 7.385], [2.839, 5.612, 12.062], [10.117, 4.784, 8.109], [3.852, 3.66, 6.396], [1.049, 8.034, 7.452], [5.453, 8.499, 9.76], [8.272, 7.332, 5.384], [5.706, 0.946, 7.954], [7.448, 2.194, 9.618], [0.49, 10.041, 9.038], [5.2, 6.271, 7.011], [8.322, 10.027, 5.19], [3.523, 3.583, 7.956], [0.821, 0.916, 9.804], [2.002, 4.279, 11.78], [0.586, 4.36, 12.525], [7.475, 6.755, 10.333], [2.605, 4.09, 5.484], [10.39, 8.672, 8.387], [2.758, 2.956, 12.373], [9.569, 6.462, 11.864], [8.49, 2.088, 10.861], [8.024, 9.897, 11.25], [9.687, 3.688, 13.0], [1.323, 4.971, 5.858], [8.034, 4.657, 5.581], [4.728, 7.453, 6.005], [4.507, 6.543, 8.458], [7.152, 0.854, 8.705], [3.943, 8.838, 6.301], [3.014, 7.669, 10.283], [4.949, 4.838, 6.306], [9.717, 5.053, 9.658], [9.481, 3.463, 7.405], [6.614, 1.457, 5.508], [8.233, 0.871, 7.486], [0.058, 4.29, 5.119], [7.588, 10.115, 9.667], [3.825, 2.249, 10.062], [4.08, 7.955, 9.096], [1.112, 4.947, 7.486], [1.286, 8.006, 5.839], [9.949, 1.556, 10.38], [1.953, 0.763, 11.046], [4.82, 10.1, 5.874], [6.773, 6.34, 7.272], [8.719, 3.413, 11.712], [9.934, 7.669, 9.556], [9.26, 3.594, 5.788], [5.319, 1.043, 6.364], [2.686, 3.019, 9.169], [5.063, 6.998, 11.806], [3.273, 1.704, 11.466], [9.29, 6.03, 7.47], [9.034, 8.709, 5.76], [0.013, 8.662, 5.111], [8.076, 6.075, 6.388], [2.578, 8.879, 5.45], [1.52, 6.485, 5.362], [8.101, 0.973, 5.863], [6.921, 8.863, 11.876], [3.415, 7.087, 11.774], [9.138, 6.477, 10.344], [2.652, 8.045, 12.833], [3.565, 8.89, 7.88], [4.25, 2.17, 5.968], [4.352, 0.946, 12.404], [7.743, 0.944, 11.849], [7.292, 5.738, 23.679], [0.902, 2.116, 18.379], [4.58, 5.975, 23.779], [5.123, 9.464, 20.172], [5.816, 2.578, 18.22], [3.012, 1.076, 20.387], [5.137, 5.145, 14.645], [4.697, 2.072, 23.818], [8.604, 0.623, 23.821], [5.625, 9.878, 14.426], [8.367, 2.71, 18.624], [6.692, 7.435, 18.089], [3.198, 2.66, 18.086], [7.362, 7.665, 22.993], [1.798, 3.931, 22.21], [5.659, 7.688, 24.212], [10.878, 3.855, 23.798], [5.594, 4.011, 20.31], [0.732, 7.465, 15.548], [7.17, 8.449, 15.138], [0.51, 10.578, 20.327], [6.101, 1.399, 13.757], [8.698, 1.646, 21.45], [10.116, 2.247, 13.653], [9.955, 9.445, 23.614], [2.733, 6.743, 20.806], [4.154, 5.755, 19.942], [8.83, 4.579, 14.025], [9.98, 2.012, 19.824], [8.421, 8.423, 24.386], [8.707, 6.548, 21.848], [9.57, 5.475, 23.373], [6.088, 2.322, 22.386], [4.307, 2.407, 19.764], [3.111, 2.481, 22.737], [5.291, 5.762, 21.964], [9.066, 0.45, 18.876], [2.726, 5.387, 23.216], [3.375, 0.364, 23.978], [8.88, 9.378, 21.904], [6.782, 4.243, 22.231], [10.7, 4.049, 19.583], [3.734, 9.593, 21.649], [8.11, 6.081, 18.84], [10.654, 7.135, 23.859], [4.57, 9.302, 23.448], [4.992, 10.311, 16.405], [7.199, 0.965, 18.508], [5.028, 4.022, 24.293], [5.888, 0.382, 23.939], [8.415, 3.662, 23.277], [6.134, 0.799, 20.351], [10.518, 7.602, 20.176], [9.692, 5.816, 20.084], [8.107, 4.345, 20.695], [9.782, 2.167, 23.155], [4.517, 10.376, 18.447], [0.603, 0.717, 23.766], [7.266, 9.055, 19.327], [7.096, 4.237, 18.896], [7.224, 0.482, 22.313], [9.518, 9.283, 19.919], [10.224, 0.843, 16.148], [3.274, 7.715, 23.674], [2.084, 0.585, 22.245], [5.011, 1.759, 15.365], [1.69, 7.192, 22.467], [6.195, 9.136, 22.045], [0.699, 2.269, 21.638], [0.429, 5.445, 21.8], [1.232, 9.161, 22.582], [6.943, 10.632, 16.817], [4.599, 3.924, 16.544], [7.898, 1.182, 14.538], [10.457, 8.989, 17.921], [8.882, 9.327, 14.472], [1.587, 3.93, 18.176], [3.004, 10.31, 16.057], [3.036, 5.137, 18.236], [5.64, 5.55, 18.134], [5.104, 7.576, 19.6], [3.014, 3.923, 20.489], [2.962, 10.072, 13.805], [9.482, 9.455, 11.628], [10.47, 7.997, 13.17], [2.027, 10.608, 18.234], [7.068, 4.298, 16.189], [2.432, 8.002, 17.732], [6.922, 4.852, 14.499], [8.068, 7.72, 16.694], [0.453, 5.896, 18.093], [7.221, 6.692, 14.2], [0.814, 7.522, 17.309], [1.327, 3.954, 16.491], [0.682, 10.284, 13.777], [5.573, 8.318, 16.566], [6.523, 3.358, 13.447], [9.684, 0.626, 14.545]]}, "notes_on_the_results": {"known_limit": "Where our DFT code holds a lanthanide's 4f shell in the core, it uses pslibrary's PAW files with an added f projector. That projector was set by agreement with VASP, so a repeat in VASP isn't wholly independent. "}, "run_times": ["melt and quench of 2 cells with the learned potential PET-MAD, 64 runs (170 atoms): 2,576 to 5,684 s each on 4 vCPUs (AMD EPYC, Intel Xeon).", "r²SCAN relaxation in our DFT code, 128 runs (170 atoms): 158 to 1,750 s each on 16 vCPUs (AMD EPYC, Intel Xeon).", "HSE06 single point in our DFT code, 4 runs (170 atoms): 580 to 999 s each on 16 vCPUs (AMD EPYC, Intel Xeon)."]}